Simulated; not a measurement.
{"formula": "Li4US4", "space_group": "C2/m", "property": "magnetic ground state among collinear orders", "method": {"name": "r²SCAN", "program": "dft", "known_error": "On compounds of Ce, Yb and the actinides in our tests, it told rightly whether a magnet has a net moment or is an antiferromagnet in 29 of 41, and gave moments to 30 of 43 that have no magnetic order. Its competing phases and elements may have used any of our builds. Put on one zero, their energies agreed within 0.13 meV per atom in nine of ten, but about one magnetic run in fifty ended in another state."}, "notes": ["The moments are spins alone, and a site's is that within a sphere whose radius is about 0.4 of its atom's shortest bond.", "A label such as S1 counts that element's sites, in the structure's order.", "The values with spin–orbit coupling rest on a further run, with no atom moved and the spins started along c. All the others leave it out. A small change in an actinide's spin doesn't show that the coupling matters little.", "A partly filled 5f shell has several states in r²SCAN, and a calculation can end in one that is up to 0.1 eV per atom above the lowest, with another gap and another ranking of the magnetic orders.", "The moments on uranium are the spins alone, without the orbital moment, which opposes the spin and is usually as large or larger. The real moments on uranium, and their order, may be quite different, or they may vanish.", "r²SCAN puts the filled 5f levels of uranium too high and the empty ones too low, so the real gap may be much wider than r²SCAN's.", "With spin–orbit coupling a gap in r²SCAN is usually too narrow, so it needn't be nearer the real one than the gap without."], "caution": "Some of these results are doubtful; see the notes after them.", "values": {"magnetic_order": "antiferromagnetic", "kind_of_order_is_decided_in_this_method": true, "net_moment_μB_per_formula_unit": 0.0, "site_moments_μB": {"U": [1.89, -1.89], "S1": [0.04, -0.04]}, "with_spin_orbit": {"sizes_of_spin_moments_μB": {"U": 1.76}}, "without_it_on_the_same_k_points": {"sizes_of_spin_moments_μB": {"U": 1.89}}, "list_of_orders": [{"order": "the ground state's order (spins opposed in none of the U–U pairs at 3.91 Å, all at 6.58 Å and all at 7.92 Å)", "energy_meV_per_magnetic_atom": -34}, {"order": "spins opposed in none of the U–U pairs at 3.91 Å, all at 6.58 Å and none at 7.92 Å", "energy_meV_per_magnetic_atom": -34}, {"order": "spins opposed in none of the U–U pairs at 3.91 Å, none at 6.58 Å and all at 7.92 Å", "energy_meV_per_magnetic_atom": -30}, {"order": "spins opposed in none of the U–U pairs at 3.91 Å, all at 6.58 Å and half at 7.92 Å", "energy_meV_per_magnetic_atom": -29}, {"order": "spins opposed in all of the U–U pairs at 3.91 Å, half at 6.58 Å and half at 7.92 Å", "energy_meV_per_magnetic_atom": -15.2}, {"order": "parallel spins", "energy_meV_per_magnetic_atom": 0}]}, "structure": {"cell": {"a": 12.56, "b": 3.92, "c": 9.346, "beta": 125.4}, "sites": [["Li", "4i", 0.2032, 0, 0.8164], ["Li", "4i", 0.3492, 0, 0.6235], ["U", "2a", 0, 0, 0], ["S", "4i", 0.2334, 0, 0.3066], ["S", "4i", 0.4188, 0, 0.1202]], "relaxed_in": "r²SCAN", "starting_structure": "a calculated one from the Alexandria database"}, "ground_state": {"method": "r²SCAN", "program": "dft", "energy_above_hull_meV_per_atom": 26}, "notes_on_the_results": {"notes": ["By their coarse meshes of k-points, the list's energies can be several meV off.", "Spins are parallel out to 3.92 Å, and opposed in all of the U–U pairs at 6.58 Å and in none at 7.84 Å. The spins form alternating (100) layers, 5.1 Å apart.", "This is the lowest state found from seven collinear starts. The list's distances and energies, per U, are from rougher runs with fewer k-points, on the structure relaxed from parallel spins. With the two compared states relaxed and with the full k-points, this state lies 5.1 meV per U below parallel spins. The list leaves out the state without moments, which lies at +1082.", "The list's differences are far larger than the final runs', so its states probably have other fillings of the orbitals, and those differences aren't couplings of the spins."]}}